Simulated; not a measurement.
{"formula": "SeO2", "space_group": "P4_2/mbc", "property": "relaxed structure and ground state", "method": {"name": "BLYP", "program": "dft", "in_general": "The crystal is relaxed with density functional theory in a plane-wave PAW code, using BLYP, a GGA functional, with spin. DFT starts from a learned potential's guess (PET-MAD or PET-OMat) where that lies near the starting structure, and from the starting structure too where the guess goes far. A few collinear magnetic orders are tried wherever a moment survives, and the relaxation keeps the starting symmetry unless such an order lowers it. All this is at 0 K, for perfectly ordered crystals, without zero-point energy, spin–orbit coupling, a Hubbard U or long-range dispersion forces."}, "caution": "Some of these results are doubtful; see the notes after them.", "values": {"volume_Å3_per_atom": 18.38, "density_g_per_cm3": 3.34, "formation_energy_eV_per_atom": -0.625, "band_gap_eV": 3.25, "least_direct_gap_eV": 3.48, "magnetic_order": "none"}, "structure": {"cell": {"a": 9.113, "c": 5.31}, "sites": [["Se", "8h", 0.1337, 0.2154, 0], ["O", "8g", 0.3575, 0.8575, 0.25], ["O", "8h", 0.044, 0.8152, 0]], "relaxed_in": "BLYP", "starting_structure": "a measured one from the Crystallography Open Database", "before_relaxation": {"space_group": "P4_2/mbc", "cell": {"a": 8.362, "c": 5.061}, "sites": [["Se", "8h", 0.1337, 0.2102, 0], ["O", "8g", 0.362, 0.862, 0.25], ["O", "8h", 0.0571, 0.8249, 0]]}}, "measured": ["Measured at 286 K: a = 8.362 Å and c = 5.061 Å (Ståhl et al., Zeitschrift für Kristallographie 202, 99, 1992; COD 9008418). The relaxed volume is 24.6% larger. In the measured cell, the relaxed fractional coordinates put every atom within 0.14 Å of its measured place. One Se atom's 3 nearest O in the measured crystal lie at a mean of 1.74 Å, and in the relaxed one the same atoms lie at a mean of 1.79 Å. Either the calculation or the measurement may be at fault, since published coordinates are often much less sure than the cell."], "notes_on_the_results": {"notes": ["Relaxed SeO₂: space group P4_2/mbc, 24 atoms in the primitive cell, 18.38 Å³ per atom, 3.34 g/cm³", "Neighbours: Se has 3 O (1 at 1.64 and 2 at 1.86 Å) [SeO₃ trigonal pyramid]. O1 has 2 Se at 1.86 Å (125° apart). O2 has 1 Se at 1.64 Å.", "The strongest bonds, judged by their lengths, form chains, and the shortest contact between those is Se–O at 3.08 Å.", "Formation energy: −0.625 eV per atom, from trigonal Se (space group P3_121) and O₂ molecules.", "Magnetism: no moments survive from a start with parallel spins.", "Band gap (BLYP): 3.25 eV, indirect, from Z to M. The least direct gap is 3.48 eV, at M."], "on_the_method": {"caveats": ["Its layers, chains or molecules are all but unbound in this functional, so its volume probably depends on where the relaxation stopped."]}}, "run_times": {"this_calculation": ["BLYP single point (24 atoms, 24 k-points, spin-polarised): 17 s on 4 vCPUs (AMD EPYC).", "BLYP relaxation, 2 runs (24 atoms, 24 k-points): 13 s (2 steps) and 28 s (10 steps) on 4 vCPUs (AMD EPYC).", "BLYP relaxation (24 atoms, 80 k-points, 2 steps): 6 s on 16 vCPUs (AMD EPYC).", "BLYP single point with band energies, 2 runs (24 atoms, 24 k-points): 13 s (bands at 6 k-points) and 21 s (bands at 25 k-points) on 4 vCPUs (AMD EPYC).", "Together these used 7.7 vCPU-minutes."]}}